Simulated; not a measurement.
{"formula": "Ca2SnO4", "space_group": "Pbam", "property": "point defect", "of": {"defect": "interstitial Ca"}, "method": {"name": "HSE06 supercell at one k-point, with the atoms relaxed from where r²SCAN left them after a search in PBEsol, and corrected for its size, with r²SCAN's changes of energy in a larger supercell of 224 atoms", "program": "VASP 6.6.1, with our DFT code for the band gap and the permittivities, and pydefect 0.10.1 for the correction", "known_error": "This sort of defect wasn't checked systematically, but donors' levels deeper than 0.1 eV were 0.3 eV from measured ones on average, and anion vacancies' 0.5 eV; those tests had no larger supercell and no relaxation in the hybrid."}, "notes": ["Charges from +2 to 0 were calculated, in a supercell of 84 atoms whose images lie 11.3 Å apart. There, at one mean-value k-point, away from Γ, VASP relaxed 13 defect structures with PBEsol, and then, with r²SCAN, the best at each charge that the defect held. A relaxation stops, often at its first step in the second functional, once it is predicted to gain under 4 meV more in the first or 8 meV in the second, and that gain is counted. One that runs out of steps may have up to 50 meV left. The size correction (after Kumagai and Oba) uses a static permittivity of 10.6 to 12.8 by axis.", "Only its likeliest places were calculated, so a lower one may have been missed. Only the nearest neighbours are listed, so longer bonds may be left out.", "The remaining notes are on the crystal's structure and ground state.", "The gap in r²SCAN is typically 20 to 30% too narrow, by our tests."], "caution": "Some of these results are doubtful; see the notes after them.", "structure": {"cell": {"a": 5.743, "b": 9.717, "c": 3.266}, "sites": [["Ca", "4g", 0.0702, 0.3184, 0], ["Sn", "2b", 0, 0, 0.5], ["O", "4g", 0.2274, 0.0483, 0], ["O", "4h", 0.1357, 0.8073, 0.5]], "relaxed_in": "r²SCAN", "starting_structure": "a measured one from the Crystallography Open Database"}, "values": {"host_band_gap_eV": 4.54, "stable_charges": [2, 0], "further_charges_may_be_stable": true, "transition_levels": [{"charges": "+2/0", "above_valence_band_eV": 3.49, "below_conduction_band_eV": 1.05}]}, "ground_state": {"method": "r²SCAN", "program": "our DFT code", "energy_above_hull_meV_per_atom": 0, "magnetic_order": "none"}, "notes_on_the_results": {"notes": ["VASP then relaxed the perfect cell and four of the defect's structures in HSE06, on the same lattice. The perfect cell's atoms moved by up to 0.01 Å, which gained 0.03 eV, and the defect's structures were given the same moves beforehand. The valence-band top is the perfect cell's highest level, moved by r²SCAN's step from its k-point to the true top. The gap of 4.54 eV is HSE06's by our DFT code on r²SCAN's structure, plus the 0.04 eV by which relaxing widened it at the cell's k-point. These values leave out spin–orbit coupling, which hardly changes the ground state's gap.", "With r²SCAN, VASP also relaxed the states that are stable or nearly so in a larger supercell, of 224 atoms whose images lie 15.0 Å apart, and corrected them likewise. That changed their energies by 0.00 eV at +2, −0.19 eV at +1 and −0.14 eV at 0. HSE06 wasn't run in that cell, and its energies at those charges are given the same changes.", "As the Fermi level rises through the gap, the defect's charge goes from +2 to 0. (+2/0) lies 3.49 eV above the valence-band top and 1.05 eV below the conduction-band bottom. It takes more than one electron at once (negative U), and there the charge +1 lies 0.42 eV higher. No negative state was found to be stable in the gap.", "Counting from the valence-band top, the study from r²SCAN's energies, in HSE06's gap of 4.50 eV on r²SCAN's structure, has (+2/0) at 3.43 eV.", "At a charge of +2, it has 5 O at 2.25 to 2.65 Å. At a charge of 0, it has 5 O at 2.16 to 2.35 Å, and one Sn atom has moved 1.5 Å away from it.", "The defect's own relaxation in HSE06 gained 0.00 eV at +2, 0.03 eV at +1 and 0.02 eV at 0.", "The following capture's numbers are only for information, and aren't settled, since one of its two states isn't counted as stable. At a charge of 0 the defect can capture a hole from the valence-band top, which frees 3.07 eV. The atoms then move, by 2.6 amu^½ Å in mass-weighted distance, and give 1.08 eV to phonons, so the emission peaks at 1.99 eV. Of that relaxation, 0.29 eV is the correction for the cell's size, mostly for the ions' polarisation beyond it. The motion and its forces are only those within the cell. By the forces that set off that motion, the phonons' mean energy is 61 meV, and so the Huang–Rhys factor is 18. That makes the band 0.61 eV wide at half its height in the cold, and 0.67 eV at 300 K. The two states' parabolas cross 0.91 eV up, which is the classical barrier to capture without light. Any error in HSE06's gap passes into these energies. This capture is at the level (+1/0), 3.07 eV above the valence-band top and 1.47 eV below the conduction-band bottom. That isn't among the levels above, since the state at a charge of +1 misses being stable by 0.42 eV where it comes nearest. In that state, with one unpaired electron and 69% of the atoms' spin on one Sn and two O, it has 5 O at 2.15 to 2.35 Å, and one Sn atom has moved 1.4 Å away from it.", "No run was made at a negative charge, since the search stops where PBEsol shows no level of the defect's own for more electrons, so such a state isn't ruled out.", "HSE06 often makes so wide a gap too narrow, by a few tenths of an eV or, in the widest, by over 2 eV, so levels may lie further from one edge or both than is given, and one just inside the true gap may be missed."]}, "run_times": {"this_property": ["Our DFT code, r²SCAN single point (14 atoms, 60 k-points): 6 s on 4 vCPUs (Intel Xeon 6975P-C).", "Our DFT code, HSE06 single point with band energies (14 atoms, 30 k-points, bands at 7 k-points): 50 s on 16 vCPUs (AMD EPYC).", "Our DFT code, r²SCAN single point with band energies (14 atoms, 135 k-points, bands at 4 k-points): 12 s on 4 vCPUs (AMD EPYC).", "Our DFT code, r²SCAN DFPT Γ-point phonons, permittivity and Born charges with their ground state (14 atoms, 60 k-points, further k-points of its own for the field's response): 73 s on 4 vCPUs (Intel Xeon).", "pydefect, finite-size charge corrections, 21 runs: 2 to 7 s each on 4 vCPUs, summing to 52 s.", "Its runs, timed or not, include those on the perfect crystal, and the semilocal search for the defect's structures."]}}